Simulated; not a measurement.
{"formula": "TiPo", "space_group": "P6_3/mmc", "property": "magnetic ground state among collinear orders", "method": {"name": "r²SCAN", "program": "dft", "known_error": "On metals with no moment on V to Ni or in an f shell in our tests, it told rightly whether a magnet has a net moment or is an antiferromagnet in 4 of 7, gave moments to 7 of 18 that have no magnetic order, and made weak magnets' moments several times too large."}, "notes": ["The moments are spins alone, and a site's is that within a sphere whose radius is about 0.4 of its atom's shortest bond.", "The values with spin–orbit coupling rest on a further run, with no atom moved and the spins started along c. All the others leave it out.", "A real form can lie above another if it is made at high pressure or temperature. DFT can also misrank two forms, as r²SCAN puts rutile above anatase, and hcp Co above bcc.", "Nearly all the compounds of Po from which the hull is built are copies of like elements' compounds, so a missing competing phase is likelier than usual.", "r²SCAN can give a metal moments that are too large, or that the real one lacks, and can choose the wrong order."], "caution": "Some of these results are doubtful; see the notes after them.", "values": {"magnetic_order": "antiferromagnetic", "kind_of_order_is_decided_in_this_method": true, "net_moment_μB_per_formula_unit": 0.0, "site_moments_μB": {"Ti": [1.55, -1.55]}, "with_spin_orbit": {"sizes_of_spin_moments_μB": {"Ti": 1.58}}, "without_it_on_the_same_k_points": {"sizes_of_spin_moments_μB": {"Ti": 1.55}}, "list_of_orders": [{"order": "the ground state's order (spins opposed in none of the Ti–Ti pairs at 3.46 Å, 2/3 at 4.23 Å and 2/3 at 7.32 Å)", "energy_meV_per_magnetic_atom": -46}, {"order": "spins opposed in none of the Ti–Ti pairs at 3.46 Å, 2/3 at 4.23 Å and 1/3 at 7.32 Å", "energy_meV_per_magnetic_atom": -34}, {"order": "spins opposed in half of the Ti–Ti pairs at 3.46 Å, 2/3 at 4.23 Å and 2/3 at 7.32 Å", "energy_meV_per_magnetic_atom": -31}, {"order": "spins opposed in all of the Ti–Ti pairs at 3.46 Å, 2/3 at 4.23 Å and 2/3 at 7.32 Å", "energy_meV_per_magnetic_atom": -1.2}, {"order": "parallel spins", "energy_meV_per_magnetic_atom": 0}]}, "structure": {"cell": {"a": 4.161, "c": 6.986}, "sites": [["Ti", "2a", 0, 0, 0], ["Po", "2c", "1/3", "2/3", 0.25]], "relaxed_in": "r²SCAN", "starting_structure": "a measured one from the Crystallography Open Database"}, "ground_state": {"method": "r²SCAN", "program": "dft", "energy_above_hull_meV_per_atom": 142}, "notes_on_the_results": {"notes": ["By their coarse meshes of k-points, the list's energies can be several meV off.", "Its volume ends 16% larger and its cell's c ends 6% longer than in the measured structure from which it began, which is beyond the usual error.", "One compound that might be among its lowest competing phases, Ti₁₃Po₂₄ (structure by analogy, space group P-1, with 37 atoms in its primitive cell), went uncalculated, so the energy above the hull may be too low.", "Another structure of this formula, one built by analogy with a form of TiTe, in space group P4/nmm, lies 102 meV per atom below the crystal.", "Spins are parallel out to 3.49 Å, and opposed in 2/3 of the Ti–Ti pairs at 4.16 Å and in 2/3 at 5.43 Å. The spins form alternating (100) layers, 3.6 Å apart.", "This is the lowest state found from eight collinear starts. The list's distances and energies, per Ti, are from rougher runs with fewer k-points, on the structure relaxed from parallel spins. With the two compared states relaxed and with the full k-points, this state lies 58 meV per Ti below parallel spins. The list leaves out further states, from +25 up.", "By our own fit to the orders' energies, the couplings compete. So a non-collinear order, which this search leaves out, may be lower.", "In its magnetic order, a distortion strains the crystal by up to 1.8% and shifts atoms by up to 0.02 Å, which is averaged out in the structure that is given.", "Spin–orbit coupling takes the ground state's density of states at the Fermi level from 0.69 to 0.49 per eV per atom. So large a change may come from a sharp peak, and is then unreliable."]}}